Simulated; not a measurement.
{"material": "amorphous SiO₂/largely crystalline HfO₂ with an oxide layer of 50% Cs and 50% Sc", "family": "dipole layers between amorphous silica and largely crystalline hafnia", "design": {"dopant": "Cs", "codopant": "Sc", "share": 50}, "added_cations_1e14_per_cm2": {"Cs": 3.63, "Sc": 3.63}, "method": "Learned potentials made this structure. NEP89 quenched the two films, and PET-MAD relaxed them, and then, with every mass set to 25 u, melted the middle of the stack at 5000 K, held it at 3200 K for 4.5 ps, cooled it to 1400 K in 9 ps and then to 100 K, and relaxed it. r²SCAN at 500 eV (PAW, Γ point, dipole correction) then relaxed it for up to 12 steps, towards 0.12 eV/Å. Atoms tagged 0 stayed where the potentials put them, and those tagged 2 moved as one body. The undoped stacks' and crystalline oxides' values were calculated beforehand in the DFT code, with the same PAW files. A threshold shift is the vacuum step of a blank, which is the same stack with a layer of HfO₂, less this stack's.", "check_against_measurements": "This method missed its check: for six elements, differences between mean shifts were 0.32 V off, where 0.25 was allowed and predicting no change gives 0.44. That supports a large change's direction, and not its size. The other quantities are unchecked. No measured shift was compared for Cs. Measured with Sc alone, in other stacks: −0.05 V for a whole film of its oxide, with fixed charge taken out (Adachi et al., ECS Transactions 11(4), 157, 2007).", "limits": "There is no silicon channel, gate metal or fixed charge, and the layer was put at the interface by hand. The potentials have no explicit long-range electrostatics. PET-MAD's energies favour large dipoles more than r²SCAN's do, so it probably exaggerates differences between layers. The slab's free faces can set its gap. The melt's height is fixed by an assumed volume for each oxide, which the added thickness mostly repeats.", "note": "This is one small glass. Its step scatters from glass to glass by 0.6 to 1.2 V, depending on the layer, so only the mean of many is a prediction. A state's shares are as the DFT code divides it among the atoms, and another division would give other shares.", "zero_of_the_shifts": "The blank only adds HfO₂ to HfO₂, which should shift nothing, yet its vacuum step lies 0.26 ± 0.05 V from that of the stack with no layer, for an unknown cause. So the zero of these shifts is unsure by about that much, and those from the blank were mostly more negative than the measured ones.", "threshold_shift_of_all_cells_V": {"mean": -1.004, "standard_error": 0.094, "cells": 127, "mean_from_the_stack_with_no_layer": -0.738}, "r2SCAN": {"vacuum_step_hafnia_less_silica_eV": -0.565, "slab_gap_eV": 3.546, "highest_filled_state_shares": {"O": 0.92, "Si": 0.0, "Hf": 0.03, "Sc": 0.03, "Cs": 0.01}, "lowest_empty_state_shares": {"O": 0.42, "Si": 0.01, "Hf": 0.42, "Sc": 0.04, "Cs": 0.11}, "threshold_shift_V": -1.438, "largest_force_left_eV_per_angstrom": 0.106, "dopants": {"Cs": {"effective_coordination_number": 6.55, "oxygen_bond_angstrom": 3.091, "share_of_its_oxygens_on_Si": 0.62, "share_of_its_oxygens_on_Hf": 0.5}, "Sc": {"effective_coordination_number": 4.63, "oxygen_bond_angstrom": 2.06, "share_of_its_oxygens_on_Si": 0.13, "share_of_its_oxygens_on_Hf": 0.73}}, "Si_O_Si_bridges": 44, "oxygens_on_one_Si": 8, "O_O_bonds": 0}, "structure_from_the_learned_potentials": {"cell_angstrom": [10.5, 10.5, 30.0], "elements": "O O Si O Si Si Si O O O O Si O O O O O O O Si O Si O Si O Si Si O O Si O Si O O O O O Si O O Si O Si Si O O Si O O O O Si Si O O O Si O Si O O O O O O O O Si O Si Si O Hf O O Hf O Hf O O Hf O Hf O O O O O Hf Hf O O Hf O O O O Hf O O Hf O O O O O O O Hf Hf O O O O Hf O Hf O Hf Hf O O Hf Hf Hf O O Hf O O Hf O Hf O O O O Hf O Hf O O O O O O O Sc O Cs Cs O Sc Cs Cs O Sc Sc O O", "tags": "0111000110110110100101010110110110111100010001011111101100011000100111012211111112222121122112112121121111221221212222211222112122222111221121211111111111111111", "positions_angstrom": [[1.367, 3.552, 9.08], [1.126, 5.055, 11.291], [6.743, 5.094, 9.595], [4.911, 2.358, 15.654], [2.68, 0.043, 7.285], [1.785, 3.06, 7.584], [7.221, 2.867, 5.969], [6.023, 1.474, 13.437], [8.857, 8.774, 10.869], [1.906, 1.447, 7.517], [6.375, 8.609, 11.347], [5.334, 7.341, 11.315], [5.672, 4.278, 8.672], [0.187, 9.226, 13.889], [5.415, 6.602, 12.756], [3.459, 10.0, 8.631], [3.326, 2.127, 13.593], [0.466, 3.497, 6.659], [2.461, 7.602, 8.611], [1.823, 2.476, 13.113], [6.526, 1.433, 5.568], [1.267, 8.056, 13.219], [8.234, 2.994, 7.321], [7.461, 9.574, 10.63], [9.153, 5.465, 6.591], [5.585, 5.507, 14.008], [6.705, 9.634, 17.521], [6.089, 9.77, 6.802], [7.4, 0.494, 11.402], [7.514, 1.275, 12.823], [8.081, 5.749, 8.909], [10.433, 9.173, 10.858], [1.745, 2.502, 11.49], [5.876, 3.805, 6.182], [0.804, 1.356, 13.752], [0.8, 8.08, 11.643], [5.856, 6.23, 10.284], [0.916, 3.581, 10.594], [10.291, 7.312, 7.904], [7.688, 7.738, 7.379], [4.943, 3.433, 7.492], [8.703, 0.448, 13.665], [8.811, 6.591, 7.712], [9.366, 3.856, 6.439], [3.839, 0.305, 6.137], [3.956, 8.033, 10.735], [5.399, 0.698, 6.534], [5.04, 4.04, 13.507], [7.094, 5.296, 14.58], [8.186, 2.727, 12.718], [2.713, 8.306, 13.652], [0.507, 5.181, 12.804], [8.67, 3.827, 11.655], [5.242, 8.067, 8.592], [9.826, 3.247, 10.679], [1.246, 3.942, 13.604], [3.756, 8.474, 9.163], [8.5, 3.417, 5.049], [6.584, 8.789, 7.969], [7.365, 4.209, 10.805], [0.666, 6.543, 13.657], [1.533, 9.385, 6.988], [3.312, 3.668, 7.282], [7.314, 9.8, 9.018], [8.17, 10.371, 17.51], [0.505, 9.265, 9.381], [5.182, 1.82, 7.724], [10.293, 0.188, 13.262], [6.626, 9.272, 19.197], [4.876, 2.516, 14.079], [1.046, 8.33, 8.167], [10.477, 0.097, 11.648], [8.362, 9.669, 23.416], [4.864, 0.605, 24.944], [4.777, 6.174, 15.227], [1.366, 0.29, 19.253], [1.373, 9.41, 21.291], [6.606, 2.765, 20.885], [3.045, 9.466, 19.246], [10.14, 9.488, 19.385], [10.0, 2.776, 20.824], [10.109, 5.537, 23.135], [1.357, 4.418, 23.42], [3.112, 0.281, 23.132], [3.11, 5.529, 23.126], [10.153, 3.398, 16.193], [10.112, 0.286, 23.124], [1.32, 1.716, 20.747], [1.206, 5.293, 19.715], [6.611, 7.005, 24.517], [1.359, 0.603, 24.945], [10.186, 6.651, 19.21], [4.775, 0.247, 19.546], [1.357, 3.046, 24.895], [4.9, 9.444, 21.211], [8.412, 4.168, 21.288], [4.856, 3.047, 24.899], [8.34, 5.432, 19.396], [3.109, 3.003, 22.938], [5.37, 4.436, 17.439], [8.358, 0.179, 19.672], [8.358, 5.857, 24.951], [6.616, 6.574, 19.17], [1.268, 4.167, 21.329], [1.579, 6.908, 20.819], [3.245, 1.521, 19.082], [10.11, 8.26, 22.938], [6.61, 8.258, 22.934], [6.561, 7.882, 20.77], [10.111, 7.007, 24.523], [4.86, 5.856, 24.94], [8.365, 6.887, 20.928], [10.112, 3.01, 22.937], [8.327, 9.366, 21.25], [3.111, 7.002, 24.513], [3.11, 8.255, 22.93], [10.112, 1.754, 24.518], [6.612, 0.286, 23.127], [6.611, 1.752, 24.522], [3.134, 2.82, 20.758], [5.435, 0.16, 17.473], [8.362, 0.604, 24.944], [1.36, 9.669, 23.416], [3.111, 1.752, 24.523], [10.15, 8.054, 20.787], [4.846, 4.116, 21.244], [8.36, 8.299, 24.89], [3.147, 8.202, 20.848], [4.86, 8.297, 24.888], [8.362, 3.045, 24.892], [4.86, 4.414, 23.42], [6.611, 5.533, 23.128], [8.361, 4.421, 23.422], [4.723, 6.908, 20.866], [6.604, 8.322, 16.618], [10.11, 4.128, 19.286], [1.363, 8.297, 24.889], [4.862, 9.668, 23.416], [8.344, 1.588, 21.168], [5.811, 6.367, 16.964], [1.363, 5.856, 24.946], [0.907, 0.561, 17.358], [6.606, 3.007, 22.941], [6.585, 1.384, 19.312], [8.096, 5.597, 17.315], [9.788, 1.55, 19.112], [4.798, 1.625, 21.062], [9.715, 1.73, 17.059], [2.954, 4.36, 19.332], [10.204, 8.142, 16.769], [2.581, 4.362, 16.277], [4.254, 6.702, 18.068], [5.991, 2.536, 17.38], [7.912, 7.968, 13.879], [3.268, 10.094, 15.681], [9.388, 4.964, 12.605], [4.919, 5.3, 19.455], [8.406, 4.265, 15.893], [7.75, 2.545, 16.61], [6.792, 3.992, 19.365]]}, "structure_after_r2SCAN": {"cell_angstrom": [10.5, 10.5, 30.0], "elements": "O O Si O Si Si Si O O O O Si O O O O O O O Si O Si O Si O Si Si O O Si O Si O O O O O Si O O Si O Si Si O O Si O O O O Si Si O O O Si O Si O O O O O O O O Si O Si Si O Hf O O Hf O Hf O O Hf O Hf O O O O O Hf Hf O O Hf O O O O Hf O O Hf O O O O O O O Hf Hf O O O O Hf O Hf O Hf Hf O O Hf Hf Hf O O Hf O O Hf O Hf O O O O Hf O Hf O O O O O O O Sc O Cs Cs O Sc Cs Cs O Sc Sc O O", "tags": "0111000110110110100101010110110110111100010001011111101100011000100111012211111112222121122112112121121111221221212222211222112122222111221121211111111111111111", "positions_angstrom": [[1.367, 3.552, 9.08], [1.16, 5.027, 11.297], [6.736, 5.102, 9.594], [4.769, 2.5, 15.709], [2.68, 0.043, 7.285], [1.785, 3.06, 7.584], [7.221, 2.867, 5.969], [6.001, 1.569, 13.512], [8.84, 8.774, 10.856], [1.906, 1.447, 7.517], [6.355, 8.608, 11.33], [5.315, 7.344, 11.306], [5.672, 4.278, 8.672], [0.004, 9.176, 13.904], [5.331, 6.631, 12.751], [3.459, 10.0, 8.631], [3.287, 2.132, 13.587], [0.466, 3.497, 6.659], [2.461, 7.602, 8.611], [1.772, 2.435, 13.112], [6.526, 1.433, 5.568], [1.181, 8.069, 13.274], [8.234, 2.994, 7.321], [7.448, 9.58, 10.64], [9.153, 5.465, 6.591], [5.587, 5.552, 14.007], [6.068, 9.94, 17.759], [6.089, 9.77, 6.802], [7.333, 0.488, 11.441], [7.463, 1.327, 12.835], [8.081, 5.749, 8.909], [10.418, 9.171, 10.866], [1.697, 2.452, 11.487], [5.876, 3.805, 6.182], [0.772, 1.302, 13.766], [0.793, 8.1, 11.672], [5.845, 6.234, 10.278], [0.908, 3.566, 10.595], [10.291, 7.312, 7.904], [7.688, 7.738, 7.379], [4.943, 3.433, 7.492], [8.638, 0.496, 13.693], [8.811, 6.591, 7.712], [9.366, 3.856, 6.439], [3.839, 0.305, 6.137], [3.94, 8.044, 10.731], [5.399, 0.698, 6.534], [4.964, 4.104, 13.547], [7.136, 5.343, 14.418], [8.19, 2.734, 12.669], [2.582, 8.447, 13.78], [0.489, 5.169, 12.788], [8.662, 3.851, 11.625], [5.242, 8.067, 8.592], [9.81, 3.267, 10.636], [1.156, 3.886, 13.595], [3.756, 8.474, 9.163], [8.5, 3.417, 5.049], [6.584, 8.789, 7.969], [7.343, 4.202, 10.786], [0.703, 6.508, 13.654], [1.533, 9.385, 6.988], [3.312, 3.668, 7.282], [7.314, 9.8, 9.018], [7.516, 10.698, 17.736], [0.505, 9.265, 9.381], [5.182, 1.82, 7.724], [10.212, 0.165, 13.281], [5.994, 9.564, 19.417], [4.798, 2.587, 14.131], [1.046, 8.33, 8.167], [10.42, 0.092, 11.667], [7.695, 9.992, 23.628], [4.197, 0.928, 25.155], [4.859, 6.261, 15.26], [0.715, 0.59, 19.542], [0.706, 9.741, 21.489], [5.951, 3.083, 21.092], [2.403, 9.759, 19.464], [9.468, 9.761, 19.6], [9.352, 3.092, 21.052], [9.443, 5.86, 23.346], [0.691, 4.741, 23.632], [2.445, 0.604, 23.343], [2.444, 5.851, 23.337], [9.793, 3.73, 16.45], [9.445, 0.609, 23.335], [0.678, 2.045, 21.025], [0.54, 5.589, 19.893], [5.945, 7.327, 24.728], [0.693, 0.926, 25.156], [9.503, 6.947, 19.411], [4.11, 0.562, 19.759], [0.691, 3.368, 25.106], [4.244, 9.758, 21.423], [7.761, 4.499, 21.499], [4.19, 3.37, 25.11], [7.695, 5.734, 19.623], [2.443, 3.326, 23.15], [4.789, 4.67, 17.625], [7.717, 0.488, 19.897], [7.692, 6.18, 25.162], [5.968, 6.859, 19.36], [0.6, 4.516, 21.529], [0.918, 7.232, 20.973], [2.558, 1.817, 19.334], [9.444, 8.583, 23.149], [5.944, 8.581, 23.145], [5.891, 8.187, 20.981], [9.445, 7.33, 24.734], [4.194, 6.178, 25.151], [7.693, 7.197, 21.141], [9.445, 3.333, 23.148], [7.656, 9.681, 21.468], [2.445, 7.325, 24.725], [2.444, 8.577, 23.141], [9.446, 2.076, 24.73], [5.946, 0.608, 23.338], [5.945, 2.074, 24.733], [2.483, 3.14, 20.97], [4.784, 0.447, 17.71], [7.696, 0.926, 25.156], [0.694, 9.991, 23.627], [2.445, 2.074, 24.734], [9.481, 8.346, 20.998], [4.192, 4.444, 21.427], [7.694, 8.622, 25.102], [2.481, 8.518, 21.072], [4.194, 8.619, 25.099], [7.696, 3.368, 25.104], [4.194, 4.736, 23.631], [5.945, 5.856, 23.34], [7.695, 4.743, 23.634], [4.041, 7.228, 20.99], [5.989, 8.634, 16.843], [9.445, 4.413, 19.481], [0.697, 8.62, 25.1], [4.196, 9.99, 23.627], [7.693, 1.91, 21.378], [5.34, 6.629, 17.184], [0.696, 6.179, 25.157], [0.313, 0.797, 17.613], [5.939, 3.329, 23.153], [5.942, 1.689, 19.53], [7.471, 5.923, 17.48], [9.218, 1.813, 19.377], [4.146, 1.947, 21.27], [9.25, 2.082, 17.327], [2.285, 4.667, 19.506], [9.658, 8.512, 16.991], [2.216, 4.705, 16.27], [3.66, 6.937, 18.111], [5.553, 2.832, 17.575], [7.285, 8.392, 14.213], [2.707, 10.296, 15.878], [9.383, 5.004, 12.525], [4.242, 5.587, 19.59], [8.065, 4.584, 16.103], [7.366, 2.927, 16.9], [6.182, 4.278, 19.556]]}, "run_times": ["melt and quench of 2 cells with the learned potential PET-MAD, 64 runs (160 atoms): 2,066 to 4,854 s each on 4 vCPUs (AMD EPYC, Intel Xeon).", "r²SCAN relaxation, 127 runs (160 atoms): 124 to 1,353 s each on 16 vCPUs (AMD EPYC, Intel Xeon).", "HSE06 single point, 4 runs (160 atoms): 469 to 1,361 s each on 16 vCPUs (AMD EPYC, Intel Xeon)."]}